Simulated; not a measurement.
{"formula": "Rb2BaPu3O12", "space_group": "R-3m", "property": "effective masses", "method": {"name": "r²SCAN without spin–orbit coupling or phonons, as the bare bands' conductivity masses, averaged over each edge's carriers at 300 K", "program": "The DFT code and BoltzTraP2 26.3.1"}, "notes": ["A carrier's mass is the harmonic mean over directions.", "The distance to the next band is the least at one k-point, among the states within 0.1 eV of the edge.", "The masses are averaged over magnetic domains.", "The moments are held in their order, which a real crystal may have lost at 300 K. Another order, even of nearly the same energy, can halve or double a heavy mass.", "Values are capped at 50 mₑ. A heavier mass is only rough, and the interpolation's noise can make it far too light.", "In reality an actinide's 5f bands are much changed by spin–orbit coupling and by correlation, which are left out, so the figures for any edge that is made of them are only a rough guide.", "The remaining notes are on the crystal's structure and ground state.", "A partly filled 5f shell has several states in r²SCAN, and a calculation can end in one that is up to 0.1 eV per atom above the lowest, with another gap and another ranking of the magnetic orders.", "r²SCAN puts the filled 5f levels of plutonium too high and the empty ones too low, so the real gap may be much wider than r²SCAN's, as it was by 1.5 to 2 eV in our tests of three dioxides.", "With spin–orbit coupling a gap in r²SCAN is usually too narrow, so it needn't be nearer the real one than the gap without.", "r²SCAN can choose the wrong magnetic order, or give one to a crystal that really has none."], "caution": "Some of these results are doubtful; see the notes after them.", "structure": {"cell": {"a": 8.005, "c": 17.246}, "sites": [["Rb", "6c", 0, 0, 0.3933], ["Ba", "3a", 0, 0, 0], ["Pu", "9d", 0.5, 0, 0.5], ["O", "18h", 0.1252, 0.8748, 0.1401], ["O", "18h", 0.1391, 0.8609, 0.7305]], "relaxed_in": "r²SCAN", "starting_structure": "a calculated one from the Alexandria database"}, "values": {"electron_mass_mₑ": 9.0, "electron_masses_by_direction_mₑ": {"in the ab plane": 6.1, "along c": "over 50"}, "electron_density_of_states_mass_mₑ": 9.3, "effective_density_of_conduction_states_at_300_K_per_cm3": 7.1e+20, "distance_to_the_next_conduction_band_of_its_spin_eV": 0.01, "hole_mass_mₑ": 14, "hole_masses_by_direction_mₑ": {"in the ab plane": 10, "along c": "over 50"}, "hole_density_of_states_mass_mₑ": 8.9, "effective_density_of_valence_states_at_300_K_per_cm3": 6.7e+20, "distance_to_the_next_valence_band_of_its_spin_eV": 0.37}, "ground_state": {"method": "r²SCAN", "program": "dft", "energy_above_hull_meV_per_atom": 33, "magnetic_order": "antiferromagnetic", "kind_of_order_is_decided_in_this_method": false}, "notes_on_the_results": {"notes": ["Electrons: 6.13 mₑ in the ab plane and 110 along c, with a harmonic mean of 8.95. Their density-of-states mass, with all bands and valleys, is 9.26 mₑ. At the edge's own wavevector, the next band of its spin lies 0.07 eV higher. Among the states within 0.1 eV of the edge, that vertical distance falls to about 0.01 eV.", "Holes: 10.1 mₑ in the ab plane and 56 along c, with a harmonic mean of 13.9. Their density-of-states mass, with all bands and valleys, is 8.92 mₑ. At the edge's own wavevector, the next band of its spin lies 0.52 eV lower. Among the states within 0.1 eV of the edge, that vertical distance falls to about 0.37 eV.", "The gap of these bands, 1.08 eV, is well under HSE06's, 2.80, so their edges may be other states than the real ones, or have other shapes.", "The magnetic cell is twice as large as the crystal's primitive cell. That folds the bands, so the next band can be the same one, brought from another wavevector.", "The remaining notes are on the crystal's structure and ground state.", "The ground state's moments on plutonium are the spins alone, without the orbital moments that spin–orbit coupling brings. The real moments on plutonium, and their order, may be quite different, or they may vanish.", "In its magnetic order, a distortion strains the crystal by up to 1.9% and shifts atoms by up to 0.10 Å, which is averaged out in the structure that is given.", "The ground state's band edges weren't searched for again with spin–orbit coupling, so its gap with that may be too wide."], "on_the_method": {"known_error": "We have no test on magnets or on bands as narrow as its electrons' and holes', whose masses depend strongly on the functional, and whose real carriers often hop as small polarons."}}, "run_times": {"this_property": ["r²SCAN single point with band energies, 6 runs (36 atoms, 60 k-points, spin-polarised): from 2.9 min (bands at 32 k-points) to 11 min (bands at 148 k-points) on 16 vCPUs, summing to 41 min.", "BoltzTraP2, band interpolation and Boltzmann transport (36 atoms, 20 bands, 140 irreducible k-points): 6 s on 4 vCPUs (AMD EPYC).", "Together these used 11 vCPU-hours."]}}